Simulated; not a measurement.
{"step": "AlH(N(CH3)2)* → AlH* + N(CH3)2*", "face": "IrAl(110)", "about": "Part of a network of reactions for the thermal atomic layer deposition of IrAl on itself. The slab was cut from the crystal at rev-vdW-DF2's lattice (a = 3.006 Å), and is 6.5 Å thick, with its lowest 50% of atoms held and Al and Ir outermost. In rev-vdW-DF2 it had the lowest surface energy, by only 1 to 3%, of 8 endings of 5 low-index faces that aren't polar, each in its smallest cell, at chemical potentials midway between those of the film's equilibria with its two neighbouring solids. In rev-vdW-DF2's tests of this slab with Cl, CO and an adatom, a finer k-mesh than the energies' moved an energy of adsorption by up to 0.04 eV (2.2%), a wider cell (where the site was the same) by 0.02 eV (1.0%), and more held layers by 0.08 eV (4.1%), where the percentages are of those energies' mean size.", "method": "Plane-wave PAW DFT in our DFT code. rev-vdW-DF2 made the structures and vibrations, from starts that learned potentials proposed, and r²SCAN+rVV10, optB88-vdW and RPBE are single points on those structures. optB88-vdW is close kin to rev-vdW-DF2, so their agreement shows little, and RPBE has no dispersion, so it binds large fragments too weakly. A star marks what is adsorbed. Each fragment is alone in its cell on a clean face, where a film that grows is crowded and rough. Energies are electronic, with no zero-point energy unless they say so. The slab is Al32Ir32, with its lowest 32 atoms held, in a cell of 1.02 nm² by 22.5 Å, with a dipole correction. Its k-mesh is 2×2 shifted for structures and 3×3 for energies, which are extrapolated from a Gaussian smearing of 0.2 eV. Each energy had a search for lower electronic states. rev-vdW-DF2's also tested for a magnet, and the other methods have spin only where it found one. Wavenumbers are with the slab held still, so by the reduced mass the stretch of a bond to one of its atoms is too low, by up to about half where that atom is much the lighter. Reactants and products are each at their lowest found, and apart, from runs that aren't among those timed here. Atoms count as bonded within 1.22 times the sum of their covalent radii plus 0.1 Å, and hollows of different stacking aren't told apart.", "search": "The learned potential PET-MAD began 18 scans and 40 guesses with the bonds half made, and refined the lowest, which it also tried at 24 other places. Another learned potential climbed from 32 copies of the lowest tops. A second search began from a low pose of AlH(N(CH3)2)* that DFT had relaxed. DFT tried 1 of the lowest paths, and a lower one may exist. Moves between sites and conformers are taken to be faster than the step. One calculator jumped between all these structures, which is the likely cause of any warning on its trajectory's energy.", "known_errors": ["Against 15 barriers of small molecules on Ru, Rh, Ir and NiAl, derived from measurements (three are those of functionals that match molecular beams, one of them RPBE), the mean absolute error was 0.41 eV (46% of the mean size) in rev-vdW-DF2, 0.50 (55%) in r²SCAN+rVV10, 0.35 (39%) in optB88-vdW and 0.16 (18%) in RPBE. On average rev-vdW-DF2 put the 7 from the gas 0.56 eV (77%) too low, the 5 splittings on the surface 0.29 eV (31%) too low and the 3 recombinations 0.28 eV (22%) too high. In rev-vdW-DF2, 29 differences between them of over 0.2 eV (0.87 on average) were 58% off, and 86% had the right sign. So rev-vdW-DF2 missed our pass mark (0.2 eV and 25%, with differences under 50% off and 85% right in sign). RPBE met it. Trends between faces are barely tested. No measured case had a halogen, a precursor or a large ligand, or was on Mo or a silicide.", "In all 26 whole reactions that were checked against tabulated enthalpies (of metal halides, carbonyls and RuO₄), all four methods put the way from the gaseous precursor to the film too far uphill, by a mean 1.6 to 1.9 eV a molecule (47% to 57% of the mean size). Their spread doesn't show this error, and how it's shared among the steps is unknown.", "A random 162 steps were searched again on PET-MAD alone, about three times as hard and from another seed. In rev-vdW-DF2 its top was over 0.1 eV lower (about 14% of a typical barrier) in 24, and that much higher in 11. Only 10 of the lower ones were converged saddles that lead to the products, and those were at most 0.5 eV lower.", "As a test of the program alone, VASP made r²SCAN+rVV10 single points on the same structures for 1099 steps of smaller fragments without spin. Its barriers differed from our DFT code's by a mean 0.004 eV (0.6% of their mean size), and by at most 0.03."], "outcome": "The top is a saddle that was converged on DFT's forces, with a negative curvature along its mode. DFT relaxations from its two sides gave the structures before and after it. Those could stop at 0.05 eV/Å, so either may be a shelf and no true minimum.", "top_above_the_reactants_eV": {"rev-vdW-DF2": 1.15, "r²SCAN+rVV10": 1.28, "optB88-vdW": 1.1, "RPBE": 1.67, "range": "0.57 eV, 44% of their mean size (0.18 eV without RPBE)"}, "reaction_energy_eV": {"rev-vdW-DF2": 0.85, "r²SCAN+rVV10": 0.95, "optB88-vdW": 0.82, "RPBE": 1.36, "range": "0.54 eV, 54% of their mean size (0.13 eV without RPBE)", "signs": "agree"}, "rates": {"about": "By transition-state theory, at kT/h over the highest in free energy of the top and the two sides, with no tunnelling, diffusion or count of equivalent paths. Where two fragments meet, a constant is per site, and is to be multiplied by both coverages. The adsorbate's atoms vibrate harmonically on a rigid slab, with imaginary modes and those under 50 cm⁻¹ raised to that, which understates the entropy of what is loosely bound.", "°C": [200, 300, 400], "forward": {"rev-vdW-DF2_zero_point_change_to_the_top_eV": -0.03, "rev-vdW-DF2_prefactor_over_the_top_at_300_°C_per_s": "1.5e+11", "log10_rate_constant_per_s": {"rev-vdW-DF2": [-0.8, 1.3, 2.7], "r²SCAN+rVV10": [-2.2, 0.1, 1.8], "optB88-vdW": [-0.3, 1.7, 3.1], "RPBE": [-6.3, -3.2, -1.1], "range": [6.0, 4.9, 4.2], "range_without_RPBE": [1.9, 1.6, 1.3]}}, "backward": {"rev-vdW-DF2_zero_point_change_to_the_top_eV": -0.01, "rev-vdW-DF2_prefactor_over_the_top_at_300_°C_per_s": "4.4e+12", "log10_rate_constant_per_s": {"rev-vdW-DF2": [9.4, 10.0, 10.4], "r²SCAN+rVV10": [9.2, 9.8, 10.3], "optB88-vdW": [9.6, 10.2, 10.6], "RPBE": [9.4, 10.0, 10.4], "range": [0.4, 0.4, 0.3], "range_without_RPBE": [0.4, 0.4, 0.3]}}}, "in_rev-vdW-DF2": {"apart": {"AlH(N(CH3)2)*": "Al to 2 Al and 2 Ir; H to 1 Ir", "AlH*": "Al to 2 Al and 2 Ir", "N(CH3)2*": "N to 1 Al and 1 Ir"}, "along_the_path": {"before": {"eV_against_the_top_on_the_structures_mesh": -0.79, "parting_Al1–N6_Å": 1.96, "bonded": "Al to 2 Al and 2 Ir; N to 1 Al"}, "top": {"eV_against_the_top_on_the_structures_mesh": 0.0, "parting_Al1–N6_Å": 2.54, "bonded": "Al to 2 Al and 2 Ir; N to 1 Al"}, "after": {"eV_against_the_top_on_the_structures_mesh": -0.23, "parting_Al1–N6_Å": 3.38, "bonded": "Al to 2 Al and 2 Ir; N to 1 Al and 1 Ir"}}, "at_the_top": {"bonds_to_the_slab_Å": {"Al1–Ir(s)": [2.49, 2.49], "Al1–Al(s)": [2.64, 3.07], "N6–Al(s)": [2.01]}, "own_bonds_Å": {"C2–N6": 1.48, "N6–C7": 1.48, "Al1–H11": 1.59}, "bader_charge_e": 0.61, "bader_charges_e": {"Al1": 1.95, "C2": 0.29, "N6": -1.28, "C7": 0.29}, "work_function_eV": {"clean": 5.22, "with_it": 4.64}, "d_band_centre_of_the_bonded_atoms_when_clean_eV": -1.69, "largest_move_of_a_slab_atom_Å": 0.13, "wavenumbers_cm-1": "164i 101 135 155 189 231 241 267 284 324 349 447 474 536 880 1002 1062 1092 1113 1181 1372 1387 1398 1419 1428 1447 1855 2829 2888 2908 2945 2956 2976", "structure_Å": "Al1 0.00 0.00 1.81; C2 2.37 -2.26 2.66; H3 3.39 -2.48 3.00; H4 2.01 -3.11 2.06; H5 1.71 -2.16 3.55; N6 2.33 -1.01 1.87; C7 2.91 0.05 2.71; H8 2.39 0.08 3.69; H9 2.79 1.05 2.25; H10 3.98 -0.12 2.89; H11 -0.08 0.05 3.40; Al(s) -2.02 1.37 -0.04; Al(s) 1.56 -1.13 0.01; Ir(s) 0.61 1.36 -0.19; Ir(s) -1.10 -1.10 -0.14"}}, "doubts": ["Some of these results are doubtful; see the notes after them."], "notes_on_the_results": {"doubts": ["AlH(N(CH3)2)* is 0.31 eV higher in rev-vdW-DF2 in the lowest pose found with no bond past the usual limit."]}, "run_times": ["a search for a fragment's poses with the learned potential PET-MAD (75 atoms): 537 s on 16 vCPUs (AMD EPYC).", "a search for a step's saddles with the learned potential PET-MAD, 2 runs (75 atoms): 368 to 1,273 s each on 16 vCPUs (AMD EPYC, Intel Xeon).", "rev-vdW-DF2 search for a saddle and its ends in our DFT code, with the learned potential PET-MAD choosing the steps, 2 runs (75 atoms): 307 to 314 s each on 16 vCPUs (Intel Xeon).", "rev-vdW-DF2 relaxation of a slab in our DFT code (64 atoms): 18 s on 16 vCPUs (AMD EPYC).", "rev-vdW-DF2 single point on a slab in our DFT code, with a search for lower electronic states, 3 runs (64 to 75 atoms): 18 to 181 s each on 16 vCPUs (AMD EPYC).", "r²SCAN+rVV10 single point on a slab in our DFT code, with a search for lower electronic states, 2 runs (64 to 75 atoms): 67 to 130 s each on 16 vCPUs (AMD EPYC, Intel Xeon).", "optB88-vdW single point on a slab in our DFT code, with a search for lower electronic states, 2 runs (64 to 75 atoms): 24 to 56 s each on 16 vCPUs (AMD EPYC, Intel Xeon).", "RPBE single point on a slab in our DFT code, with a search for lower electronic states, 2 runs (64 to 75 atoms): 18 to 21 s each on 16 vCPUs (AMD EPYC).", "searches for saddles and their ends with a learned potential, and not DFT (75 atoms): 7 s on one shared H100.", "rev-vdW-DF2 force constants of an adsorbate by finite differences in our DFT code, 2 runs (75 atoms): 408 to 470 s each on 16 vCPUs (AMD EPYC)."]}